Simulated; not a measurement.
{"series": "Ni(tmeda)Cl2* → NiCl2* + tmeda* (tmeda is tetramethylethylenediamine, C6H16N2) on NiAl(110)", "what_changes": "the layer that covers the face", "about": "These values are gathered from the members' own records, and the series may have further members that aren't given here. A pair of members is compared in the methods that have both. The methods disagree on it if two put it in opposite orders, each by more than any stated margin, and it's otherwise too close to tell if one is within that margin. Signs are counted likewise. A percentage is null where the mean size is within the margin. Agreement between methods doesn't show that they're right.", "quantities": [{"quantity": "the top above the free molecule, in eV", "methods_and_checks": ["Plane-wave PAW DFT. rev-vdW-DF2 made the structures and vibrations, from starts that learned potentials proposed, and r²SCAN+rVV10, optB88-vdW and RPBE are single points on those structures. optB88-vdW is close kin to rev-vdW-DF2, so their agreement shows little. RPBE has no dispersion, so it binds large fragments too weakly, to the slab and to each other. A star marks what is adsorbed. Energies are electronic, with no zero-point energy unless they say so. PET-MAD ran with D3 dispersion. A covered cell keeps its whole layer, and no barrier to getting through that is counted. Against 15 barriers of small molecules on Ru, Rh, Ir and NiAl, derived from measurements (three are those of functionals that match molecular beams, one of them RPBE), the mean absolute error was 0.41 eV (46% of the mean size) in rev-vdW-DF2, 0.50 (55%) in r²SCAN+rVV10, 0.35 (39%) in optB88-vdW and 0.16 (18%) in RPBE. On average rev-vdW-DF2 put the 7 from the gas 0.56 eV (77%) too low, the 5 splittings on the surface 0.29 eV (31%) too low and the 3 recombinations 0.28 eV (22%) too high. In rev-vdW-DF2, 29 differences between them of over 0.2 eV (0.87 on average) were 58% off, and 86% had the right sign. So rev-vdW-DF2 missed our pass mark (0.2 eV and 25%, with differences under 50% off and 85% right in sign). RPBE met it. Trends between faces are barely tested. No measured case had a halogen, a precursor or a large ligand, or was on Mo or a silicide. That check is of clean faces. Among spectators only two values were checked, water's binding among O on Ru and CO's barrier to burning among O on Rh (with 0.44 of a layer, against the measured 0.5), and the mean absolute error was 0.18 eV (20% of the mean size) in rev-vdW-DF2, 0.33 (37%) in r²SCAN+rVV10, 0.18 (21%) in optB88-vdW and 0.27 (30%) in RPBE. These are too few for a pass."], "members": [{"member": "C2H5*, 9 in the cell, or 5.5 a nm²", "note": "Its own record lists doubts. ", "rev-vdW-DF2": -0.27, "r²SCAN+rVV10": 0.02, "optB88-vdW": -0.51, "RPBE": 2.02}, {"member": "CH3*, 12 in the cell, or 7.3 a nm²", "note": "The reactants are still whole on both sides of this saddle, so it only changes how they're bound. Its own record lists doubts.", "rev-vdW-DF2": -0.36, "r²SCAN+rVV10": -0.34, "optB88-vdW": -0.46, "RPBE": 1.81}, {"member": "H*, 18 in the cell, or 11.0 a nm²", "note": "On the lowest proposed path DFT couldn't converge this step's saddle, so the barrier is only an estimate, which may be too high or too low. Its own record lists doubts.", "r²SCAN+rVV10": -0.92, "optB88-vdW": -1.4, "RPBE": 0.45}]}]}